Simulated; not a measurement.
{"formula": "ZrRhPtIn", "space_group": "F-43m", "property": "relaxed structure and formation energy", "method": {"name": "r²SCAN", "program": "our DFT code", "known_error": "On alloys and other crystals with few anions or none in our tests, it missed measured formation enthalpies by 0.05 eV per atom and volumes by 1.5% on average. Its competing phases and elements may have used any of our builds. Put on one zero, their energies agreed within 0.13 meV per atom in nine of ten, but about one magnetic run in fifty ended in another state."}, "notes": ["A learned potential took the relaxation's first steps, and DFT finished it. No distortion of lower symmetry was looked for, except any that an order of spins or orbitals brings, so the crystal may be unstable against one.", "The values with spin–orbit coupling rest on a further run, with no atom moved. All the others leave it out. In our tests on six compounds, our DFT code and VASP differed by 0.01 eV per atom on average in the coupling's effect on the formation energy.", "The hull is built from a list of measured and predicted phases of these elements, in the same method. Most of those were relaxed by a learned potential and then loosely by DFT, which in a few left the potential's cell as it was.", "In our tests the cohesive energies of 22 transition metals missed by 0.4 eV per atom on average, and a compound carries its elements' errors in proportion.", "The states at the Fermi level are averaged over about 0.1 eV.", "The formation energy is relative to ω-Zr (lower in r²SCAN than its usual form), fcc Rh, fcc Pt and tetragonal In.", "Our list of phases has no other structure of this formula, so none was compared."], "values": {"formation_energy_eV_per_atom": -0.842, "energy_above_hull_meV_per_atom": 67, "cohesive_energy_eV_per_atom": 5.64, "band_gap_eV": 0.0, "states_at_fermi_level_per_eV_per_atom": 0.56, "unenhanced_sommerfeld_coefficient_mJ_per_K2_per_mol_of_atoms": 1.32, "density_g_per_cm3": 11.95, "volume_Å3_per_atom": 17.52, "magnetic_order": "none", "formation_energy_with_spin_orbit_eV_per_atom": -0.83, "band_gap_with_spin_orbit_eV": 0.0, "states_at_fermi_level_with_spin_orbit_per_eV_per_atom": 0.57, "dimensions_of_bonding": 3, "is_polar": false, "nearest_neighbours_Å": {"Rh–In": 2.83, "Zr–Pt": 2.83, "Zr–Rh": 2.83}, "neighbours": {"Zr": "4 Rh at 2.83 Å, 4 Pt at 2.83 Å and 6 In at 3.27 Å", "Rh": "4 In at 2.83 Å, 4 Zr at 2.83 Å and 6 Pt at 3.27 Å", "Pt": "4 Zr at 2.83 Å, 4 In at 2.83 Å and 6 Rh at 3.27 Å", "In": "4 Rh at 2.83 Å, 4 Pt at 2.83 Å and 6 Zr at 3.27 Å"}, "lowest_mixture_of_other_formulas": [{"formula": "Rh2ZrIn", "space_group": "I4/mmm", "share_of_atoms": 0.5, "formation_energy_eV_per_atom": -0.85, "structure_is_from": "OQMD"}, {"formula": "Zr2Pt2In", "space_group": "P4_2/mnm", "share_of_atoms": 0.208, "formation_energy_eV_per_atom": -1.063, "structure_is_from": "our own calculations"}, {"formula": "ZrPt3", "space_group": "P6_3/mmc", "share_of_atoms": 0.167, "formation_energy_eV_per_atom": -1.119, "structure_is_from": "the Materials Project"}, {"formula": "PtIn2", "space_group": "Fm-3m", "share_of_atoms": 0.125, "formation_energy_eV_per_atom": -0.608, "structure_is_from": "the Materials Project"}], "energy_above_that_mixture_meV_per_atom": 67}, "structure": {"cell": {"a": 6.544}, "sites": [["Zr", "4a", 0, 0, 0], ["Rh", "4c", 0.25, 0.25, 0.25], ["Pt", "4d", 0.75, 0.75, 0.75], ["In", "4b", 0.5, 0.5, 0.5]], "relaxed_in": "r²SCAN", "before_relaxation": {"source": "a calculated one from the Alexandria database", "space_group": "F-43m", "cell": {"a": 6.593}, "sites": [["Zr", "4a", 0, 0, 0], ["Rh", "4c", 0.25, 0.25, 0.25], ["Pt", "4d", 0.75, 0.75, 0.75], ["In", "4b", 0.5, 0.5, 0.5]]}}, "notes_on_the_results": {"notes": ["No lower state came from starting with parallel or opposed spins."]}, "run_times": {"relaxation_and_ground_state": ["The learned potential PET-MAD, first guess at the structure, which DFT may not use (4 atoms): 12 s on 4 vCPUs (Intel Xeon).", "Our DFT code, r²SCAN single point, 8 runs: from 7 s (4 atoms, 432 k-points, light settings) to 25 s (8 atoms, 256 k-points, spin-polarised, light settings) on 4 vCPUs (Intel Xeon), summing to 1.7 min.", "Our DFT code, r²SCAN relaxation, 2 runs (4 atoms, 4 steps): 11 s (8×8×8 k-mesh) and 25 s (15×15×15 k-mesh) on 4 vCPUs (Intel Xeon).", "Our DFT code, r²SCAN single point with band energies (4 atoms, 9×9×9 k-mesh, bands at 108 k-points): 9 s on 4 vCPUs (Intel Xeon).", "Our DFT code, r²SCAN single point with density of states (4 atoms, 2,000 k-points): 24 s on 4 vCPUs (Intel Xeon).", "Our DFT code, r²SCAN+SOC single point with density of states (4 atoms, 2,000 k-points): 11 s on 16 vCPUs (Intel Xeon).", "Together these used 15 vCPU-minutes."]}}